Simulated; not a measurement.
{"formula": "Ni3Al", "space_group": "Pm-3m", "property": "the elastic constants, and the bulk, shear and Young's moduli, in a hybrid", "method": {"name": "small strains in a hybrid, starting from the crystal as relaxed in PBE0", "program": "dft", "run_in": "PBE0", "in_general": "The crystal is strained slightly along each independent direction, in the hybrid that relaxed it and its own magnetic order. Each cell's atoms are relaxed on a coarse k-mesh, and r²SCAN's change of stress on a fine one corrects for that, except in a magnetic or correlated insulator, or where a strain nearly closes r²SCAN's gap. The moduli are Hill's means at 0 K. The DFT code relaxes the crystal and each strained cell's atoms, and gives the stresses. Our own scripts combine them and fit the constants.", "caveats": ["The DFT code strained the relaxed crystal in PBE0. Its largest moment is 0.57 μB. Its stresses are corrected for a coarse k-mesh by runs of r²SCAN."]}, "caution": "Some of these results are doubtful; see the notes after them.", "structure": {"cell": {"a": 3.541}, "sites": [["Ni", "3c", 0, 0.5, 0.5], ["Al", "1a", 0, 0, 0]], "relaxed_in": "PBE0", "starting_structure": "a calculated one from the Materials Project"}, "values": {"bulk_modulus_in_GPa": 186, "shear_modulus_in_GPa": 91, "Young's_modulus_in_GPa": 234}, "notes_on_the_results": {"notes": ["The DFT code strained the relaxed crystal in PBE0. Its largest moment is 0.57 μB. Its stresses are corrected for a coarse k-mesh by runs of r²SCAN. r²SCAN has next to no gap there, so a second coarse mesh checks that correction. With unscreened exchange a metal's shear constants may be further off. HSE06 is poor for d metals. In a magnetic alloy or element, PBE0 has several states of the d orbitals, and one of lower symmetry may lie below this one. In our tests in HSE06 one did in four of eight such metals, by 0.04 to 0.21 eV per atom.", "Elastic constants in GPa (atoms relaxed under strains of about 2%): C₁₁ = 249, C₁₂ = 155, C₄₄ = 141.", "A polycrystal, by Hill's mean: bulk modulus 186 GPa, shear modulus 90.9 GPa, Young's modulus 234 GPa, Poisson's ratio 0.29.", "With 686 k-points on the coarse mesh in place of 500, the bulk and shear moduli are 184 and 88.0 GPa, and single strains' stiffnesses move by up to 7%.", "Held at PBE0's lattice and not its own, and with its atoms relaxed, r²SCAN gives a bulk modulus of 191 GPa and a shear modulus of 98.2 GPa."], "on_the_method": {"caveats": ["With 686 k-points on the coarse mesh in place of 500, the bulk and shear moduli are 184 and 88.0 GPa, and single strains' stiffnesses move by up to 7%.", "r²SCAN has next to no gap there, so a second coarse mesh checks that correction. With unscreened exchange a metal's shear constants may be further off. HSE06 is poor for d metals. In a magnetic alloy or element, PBE0 has several states of the d orbitals, and one of lower symmetry may lie below this one. In our tests in HSE06 one did in four of eight such metals, by 0.04 to 0.21 eV per atom."]}}, "run_times": {"this_calculation": ["r²SCAN relaxation in a fixed cell for the elastic constants, 6 runs (4 atoms, 21×21×21 k-mesh, spin-polarised, 1 step): 11 s to 2.0 min each on 16 vCPUs, summing to 6.8 min.", "PBE0 relaxation in a fixed cell for the elastic constants, 3 runs (4 atoms, 500 k-points, spin-polarised, 1 step): 57 s to 11 min each on 16 vCPUs, summing to 14 min.", "r²SCAN single point for the elastic constants, 12 runs (4 atoms, spin-polarised): from 17 s (500 k-points) to 90 s (21×21×21 k-mesh) on 4 vCPUs (Intel Xeon), summing to 8.9 min.", "r²SCAN single point for the elastic constants, 4 runs (4 atoms, 21×21×21 k-mesh, spin-polarised): 36 s to 1.7 min each on 16 vCPUs, summing to 3.6 min.", "PBE0 single point for the elastic constants, 2 runs (4 atoms, 686 k-points, spin-polarised): 5.5 to 9.5 min each on 16 vCPUs (AMD EPYC).", "Together these used 11 vCPU-hours."]}}